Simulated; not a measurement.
{"formula": "CuInZrTe3", "space_group": "Pnma", "property": "electric field gradients and quadrupole couplings", "method": {"name": "r²SCAN+rVV10", "program": "dft", "known_error": "In our tests on 74 crystals, 83 quadrupole couplings of various elements lay typically 10% from the measured ones, and within 25% four times in five, though small ones can be far off."}, "notes": ["The gradients are for atoms at rest. Vzz is the tensor's principal value of largest size. A coupling is the size of eQVzz/h, for the isotope's tabulated quadrupole moment Q (Stone, IAEA, INDC(NDS)-0833, 2021). A site's number counts its element's sites in the structure's order.", "Spin–orbit coupling is left out, which can move the gradients at and beside In and Te. In our tests it moved some heavy elements' by next to nothing, and Bi's in Bi₂Se₃ by over half.", "The remaining notes are on the crystal's structure and ground state.", "r²SCAN+rVV10 puts Cu's and Ag's filled d levels too high, so such a compound's gap is typically 0.6 to 1.1 eV too narrow, and can close."], "caution": "Some of these results are doubtful; see the notes after them.", "values": {"sites": {"Cu": {"Vzz_1e21_V_per_m2": 2.2, "asymmetry": 0.0, "Vzz_axis": "at 15° to its shortest bond (to Te)", "isotope": "63Cu", "quadrupole_coupling_size_MHz": 11.7, "highest_NQR_line_MHz": 5.85}, "In": {"Vzz_1e21_V_per_m2": 4.03, "asymmetry": 0.39, "isotope": "115In", "quadrupole_coupling_size_MHz": 75.2, "highest_NQR_line_MHz": 12.4}, "Zr": {"Vzz_1e21_V_per_m2": -3.58, "asymmetry": 0.16, "isotope": "91Zr", "quadrupole_coupling_size_MHz": 15.2, "highest_NQR_line_MHz": 4.54}, "Te1": {"Vzz_1e21_V_per_m2": -10.8, "asymmetry": 0.17}, "Te2": {"Vzz_1e21_V_per_m2": 13.9, "asymmetry": 0.1}, "Te3": {"Vzz_1e21_V_per_m2": -9.69, "asymmetry": 0.64}}}, "structure": {"cell": {"a": 15.083, "b": 4.07, "c": 10.933}, "sites": [["Cu", "4c", 0.0104, 0.25, 0.0938], ["In", "4c", 0.2638, 0.25, 0.5354], ["Zr", "4c", 0.4842, 0.25, 0.8178], ["Te", "4c", 0.0998, 0.25, 0.8839], ["Te", "4c", 0.1437, 0.25, 0.2481], ["Te", "4c", 0.4028, 0.25, 0.0658]], "relaxed_in": "r²SCAN+rVV10", "starting_structure": "a calculated one from the Open Quantum Materials Database"}, "ground_state": {"method": "r²SCAN+rVV10", "program": "dft", "energy_above_hull_meV_per_atom": 62, "magnetic_order": "none"}, "notes_on_the_results": {"notes": ["Among the atoms of Cu, Vzz lies along 2 different directions.", "By Löwdin's projections, Cu's d orbitals hold 9.79 electrons, and dxy + dx²−y² − (dxz + dyz)/2 − dz² is +0.04, with z along the axis of Vzz. These counts move charge from anions to cations, so they compare only between sites with like neighbours, and to about 0.03 electron. A positive imbalance makes Vzz more positive, but uneven p orbitals, which aren't counted, often outweigh it.", "At In, Zr, Te1, Te2 and Te3, a coarser mesh of k-points may change the gradient by up to a quarter, or by 0.04 × 10²¹ V/m² where it is small."]}, "run_times": {"this_property": ["r²SCAN+rVV10 single point with electric field gradients, 2 runs (24 atoms): 34 s (264 k-points) and 43 s (144 k-points) on 16 vCPUs.", "r²SCAN+rVV10 single point (24 atoms, 144 k-points): 62 s on 16 vCPUs (Intel Xeon).", "Together these used 37 vCPU-minutes."]}}